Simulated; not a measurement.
{"formula": "BaAu", "space_group": "Pnma", "property": "relaxed structure and formation energy", "method": {"name": "r²SCAN", "program": "dft", "known_error": "On alloys and other crystals with few anions or none in our tests, it missed measured formation enthalpies by 0.05 eV per atom and volumes by 1.5% on average."}, "notes": ["A learned potential took the relaxation's first steps, and DFT finished it. No distortion of lower symmetry was looked for, except any that an order of spins or orbitals brings, so the crystal may be unstable against one.", "The values with spin–orbit coupling rest on a further run, with no atom moved. All the others leave it out.", "The hull is built from a list of measured and predicted phases of these elements, in the same method. Most of those were relaxed by a learned potential and then loosely by DFT, which in a few left the potential's cell as it was.", "In our tests the cohesive energies of 22 transition metals missed by 0.4 eV per atom on average, and a compound carries its elements' errors in proportion.", "The states at the Fermi level are averaged over about 0.1 eV.", "The formation energy is relative to bcc Ba and fcc Au."], "values": {"formation_energy_eV_per_atom": -0.789, "energy_above_hull_meV_per_atom": 0, "cohesive_energy_eV_per_atom": 3.52, "band_gap_eV": 0.0, "states_at_fermi_level_per_eV_per_atom": 0.64, "unenhanced_sommerfeld_coefficient_mJ_per_K2_per_mol_of_atoms": 1.5, "density_g_per_cm3": 8.29, "volume_Å3_per_atom": 33.48, "magnetic_order": "none", "formation_energy_with_spin_orbit_eV_per_atom": -0.779, "band_gap_with_spin_orbit_eV": 0.0, "states_at_fermi_level_with_spin_orbit_per_eV_per_atom": 0.59, "dimensions_of_bonding": 3, "is_polar": false, "nearest_neighbours_Å": {"Au–Au": 3.13, "Ba–Au": 3.41}, "neighbours": {"Ba": "7 Au at 3.41 to 3.44 Å", "Au": "2 Au at 3.13 Å and 7 Ba at 3.41 to 3.44 Å"}, "lowest_mixture_of_other_formulas": [{"formula": "Ba5Au6", "space_group": "Cmmm", "share_of_atoms": 0.55, "formation_energy_eV_per_atom": -0.793, "structure_is_from": "Alexandria"}, {"formula": "Ba5Au4", "space_group": "P2_1/c", "share_of_atoms": 0.45, "formation_energy_eV_per_atom": -0.713, "structure_is_by_analogy": true}], "energy_above_that_mixture_meV_per_atom": -32}, "measured": ["Measured at an unlisted temperature: a = 8.331 Å, b = 4.931 Å and c = 6.393 Å (Zeitschrift für anorganische und allgemeine Chemie 635, 70, 2009; COD 1510584). The relaxed volume is 2.0% larger. In the measured cell, the relaxed fractional coordinates put every atom within 0.03 Å of its measured place.", "Measured: volume 32.83 Å³/atom (diffraction)."], "structure": {"cell": {"a": 8.365, "b": 5.001, "c": 6.403}, "sites": [["Ba", "4c", 0.1857, 0.25, 0.1401], ["Au", "4c", 0.038, 0.25, 0.6378]], "relaxed_in": "r²SCAN", "before_relaxation": {"source": "a measured one from the Crystallography Open Database", "space_group": "Pnma", "cell": {"a": 8.331, "b": 4.931, "c": 6.393}, "sites": [["Ba", "4c", 0.1838, 0.25, 0.1376], ["Au", "4c", 0.0374, 0.25, 0.6338]]}}, "notes_on_the_results": {"notes": ["Another structure of this formula, one built by analogy with a form of SrAu, in space group P2_1/m, lies 3 meV per atom above the crystal, which counts as a tie, and has nearly the same volume.", "The relaxed crystal is itself among the listed phases, one from the Materials Project, and the Materials Project or the COD lists a sample in its space group.", "No lower state came from starting with parallel or opposed spins."]}, "run_times": {"relaxation_and_ground_state": ["r²SCAN single point, 10 runs (8 atoms): from 6 s (144 k-points, light settings) to 64 s (120 k-points, spin-polarised, light settings) on 4 vCPUs (AMD EPYC), summing to 5.3 min.", "r²SCAN single point, 2 runs (16 atoms, 72 k-points, spin-polarised, light settings): 22 to 29 s each on 16 vCPUs (AMD EPYC).", "r²SCAN relaxation (8 atoms, 144 k-points, 7 steps): 37 s on 16 vCPUs (Intel Xeon).", "r²SCAN single point with band energies (8 atoms, 168 k-points, bands at 148 k-points): 11 s on 16 vCPUs (AMD EPYC).", "r²SCAN single point with density of states (8 atoms, 90 k-points, 720-point k-mesh for the density of states): 6 s on 16 vCPUs (AMD EPYC).", "r²SCAN+SOC single point with density of states (8 atoms, 90 k-points, 720-point k-mesh for the density of states): 1.8 min on 16 vCPUs (AMD EPYC).", "Together these used 78 vCPU-minutes."]}}